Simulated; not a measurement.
{"material": "amorphous Hf₀.₈Ga₀.₂O₁.₉ on InAlAs₂", "family": "amorphous insulators on silicon, germanium and other cubic channels", "design": {"channel": "InAlAs2", "host": "Hf", "guest": "Ga", "share": 0.2, "nitrogen": 0}, "what": "one periodic stack of amorphous Hf₀.₈Ga₀.₂O₁.₉ and InAlAs₂(001), with two interfaces", "formula": "Al24Ga10Hf40In24As40O107", "method": "A stack is periodic, with two abrupt interfaces on InAlAs₂(001), and has no native oxide, interlayer, hydrogen or fixed charge. Both of the channel's faces end in Al and In. The insulator has just enough extra anions to take the electrons of the faces' cut bonds. The channel is an unstrained, ordered cell of eight atoms, and not a random alloy. The insulator was melted and quenched between the faces by the learned potential PET-MAD, with every mass set to 25 u, under restraints that keep the channel whole, its back bonds free of anions, the anions apart and the film unpolarised. Then r²SCAN relaxed it for up to about eight steps at one k-point, with the channel's inner planes held, and lined up the two sides by the potentials at their atoms. The insulator's edges are medians over 6 cells of the glass alone, which PET-MAD quenched and r²SCAN relaxed. They are from PBE0 with 1/ε∞ of exact exchange, in one snapshot of PET-MAD's zero-point and 300 K vibrations. The channel's edges are HSE06's at r²SCAN's lattice, with the valence edge raised as spin–orbit coupling raises r²SCAN's. The code is our DFT code, but for the channel's lattice and spin–orbit shift and the glass's ε∞, which are VASP's.", "check_against_measurements": {"summary": "This method failed its check, against internal photoemission from one group on 12 channels and photoemission from seven groups on silicon. Between channels, a change in the insulator's conduction edge over the channel's valence edge was 0.68 eV off (root mean square), where 0.5 was allowed and predicting no change gives 0.70. A change of insulator was 0.69 eV off for electrons, against 0.64, and 0.87 for holes, against 0.92. Without silica, both were about twice as far off as predicting no change. Against internal photoemission, the conduction edges of insulators other than silica lay 0.5 eV too low on silicon, on average, and 0.5 eV too high on germanium. Barriers for holes were 0.7 eV too high on average, and Al₂O₃'s and HfO₂'s on silicon 0.9 to 2.3 eV too high. Nine of the alloy channels weren't compared, SiGe among them. The channel's gap, which the barrier for electrons subtracts, is unchecked, as are the density, the permittivity and the bonds.", "properties": {}}, "caveats": ["The potential feels no long-range field, and it sets where the ions near the interface end up, and so the interface's dipole. Melting eight pairs again in r²SCAN moved their mean barriers by up to 0.7 eV, and the standard errors leave that out.", "A stack has a gap if r²SCAN gives it over 0.3 eV at its one k-point. The others are averaged in, and the mean is unsound if they are the majority.", "By our own rule, a cell is partly crystallised if its cations' strongest Bragg peak is over half a perfect crystal's. Glassy ones have 0.15 to 0.4 of it, and some lie between.", "The hybrid's gaps of these glasses can miss those of real films by about 2 eV either way. Silica's is 9.9 eV against a measured 8.9 (Afanas'ev and Stesmans, 2000)."], "this_stack": {"electron_barrier_ev": 1.549, "hole_barrier_ev": 2.808, "r2scan_gap_at_one_k_point_ev": 1.931}, "mean_of_all_stacks": {"electron_barrier_ev": 1.447, "hole_barrier_ev": 2.91, "percent_with_a_gap": 100.0}, "partly_crystallised": false, "strongest_bragg_peak_of_the_cations": 0.27, "mean_atom_of_the_channel_faces": {"bonds_to_insulator_anions": 2.188, "bonds_to_insulator_cations": 0.25, "bonds_along_the_face": 0.0, "share_with_under_four_bonds": 0.0}, "largest_force_left_ev_angstrom": 0.082, "quench_ps": 13.8, "structure_from_learned_potential": {"lattice_angstrom": [[11.771, 0.0, 0.0], [0.0, 11.771, 0.0], [0.0, 0.0, 32.314]], "sites_fractional": [["Al", 0.0091, 0.0182, 0.4548], ["In", 0.2582, 0.2493, 0.4481], ["Al", 0.9772, 0.4883, 0.4608], ["In", 0.2496, 0.7322, 0.4564], ["Al", 0.5858, 0.0207, 0.4785], ["In", 0.7476, 0.2662, 0.4509], ["Al", 0.4824, 0.4839, 0.4494], ["In", 0.8021, 0.7926, 0.4563], ["As", 0.1101, 0.3825, 0.4132], ["As", 0.4025, 0.1153, 0.4135], ["As", 0.1217, 0.876, 0.4131], ["As", 0.3852, 0.6266, 0.4058], ["As", 0.6149, 0.3832, 0.4046], ["As", 0.885, 0.1324, 0.409], ["As", 0.6248, 0.884, 0.4187], ["As", 0.8993, 0.6334, 0.4125], ["Al", 0.0017, 0.2547, 0.3648], ["In", 0.2588, 0.0054, 0.3668], ["Al", 0.0092, 0.7557, 0.3648], ["In", 0.2466, 0.4994, 0.3636], ["Al", 0.4961, 0.2462, 0.365], ["In", 0.7495, 0.0024, 0.3653], ["Al", 0.505, 0.757, 0.3659], ["In", 0.7578, 0.5105, 0.3647], ["As", 0.1142, 0.125, 0.3187], ["As", 0.3858, 0.375, 0.3187], ["As", 0.1142, 0.625, 0.3187], ["As", 0.3858, 0.875, 0.3187], ["As", 0.6142, 0.125, 0.3187], ["As", 0.8858, 0.375, 0.3187], ["As", 0.6142, 0.625, 0.3187], ["As", 0.8858, 0.875, 0.3187], ["Al", 0.0, 0.0, 0.2732], ["In", 0.25, 0.25, 0.2732], ["Al", 0.0, 0.5, 0.2732], ["In", 0.25, 0.75, 0.2732], ["Al", 0.5, 0.0, 0.2732], ["In", 0.75, 0.25, 0.2732], ["Al", 0.5, 0.5, 0.2732], ["In", 0.75, 0.75, 0.2732], ["As", 0.1142, 0.375, 0.2277], ["As", 0.3858, 0.125, 0.2277], ["As", 0.1142, 0.875, 0.2277], ["As", 0.3858, 0.625, 0.2277], ["As", 0.6142, 0.375, 0.2277], ["As", 0.8858, 0.125, 0.2277], ["As", 0.6142, 0.875, 0.2277], ["As", 0.8858, 0.625, 0.2277], ["Al", 0.0, 0.25, 0.1821], ["In", 0.25, 0.0, 0.1821], ["Al", 0.0, 0.75, 0.1821], ["In", 0.25, 0.5, 0.1821], ["Al", 0.5, 0.25, 0.1821], ["In", 0.75, 0.0, 0.1821], ["Al", 0.5, 0.75, 0.1821], ["In", 0.75, 0.5, 0.1821], ["As", 0.1142, 0.125, 0.1366], ["As", 0.3858, 0.375, 0.1366], ["As", 0.1142, 0.625, 0.1366], ["As", 0.3858, 0.875, 0.1366], ["As", 0.6142, 0.125, 0.1366], ["As", 0.8858, 0.375, 0.1366], ["As", 0.6142, 0.625, 0.1366], ["As", 0.8858, 0.875, 0.1366], ["Al", 0.0018, 0.9954, 0.0903], ["In", 0.25, 0.2498, 0.0917], ["Al", 0.9986, 0.5016, 0.0906], ["In", 0.2483, 0.7496, 0.0902], ["Al", 0.4988, 0.9977, 0.0928], ["In", 0.7487, 0.2536, 0.0901], ["Al", 0.5045, 0.4945, 0.0891], ["In", 0.7446, 0.7524, 0.0886], ["As", 0.1162, 0.3741, 0.0475], ["As", 0.3819, 0.1169, 0.049], ["As", 0.0992, 0.8587, 0.044], ["As", 0.3856, 0.6185, 0.0434], ["As", 0.6113, 0.3684, 0.0398], ["As", 0.8944, 0.131, 0.0443], ["As", 0.5985, 0.8747, 0.0439], ["As", 0.8783, 0.621, 0.0443], ["Al", 0.9942, 0.2684, 0.9979], ["In", 0.2522, 0.9785, 0.0077], ["Al", 0.0114, 0.7043, 0.9928], ["In", 0.2365, 0.509, 0.9994], ["Al", 0.5072, 0.2145, 0.9996], ["In", 0.73, 0.0279, 0.0091], ["Al", 0.4577, 0.7648, 0.9965], ["In", 0.7704, 0.4758, 0.9965], ["O", 0.717, 0.5433, 0.9415], ["Hf", 0.6568, 0.1673, 0.5447], ["O", 0.4377, 0.0775, 0.6622], ["O", 0.7321, 0.4893, 0.6449], ["Hf", 0.5618, 0.8017, 0.7015], ["Ga", 0.5091, 0.1126, 0.8172], ["O", 0.6097, 0.173, 0.4821], ["O", 0.0828, 0.22, 0.5842], ["O", 0.0782, 0.5789, 0.9778], ["O", 0.3599, 0.8805, 0.5965], ["O", 0.4013, 0.7247, 0.7003], ["Hf", 0.0442, 0.4433, 0.9335], ["O", 0.2657, 0.5751, 0.6614], ["O", 0.0154, 0.2327, 0.7209], ["O", 0.749, 0.3284, 0.7694], ["Hf", 0.8455, 0.9474, 0.5394], ["O", 0.4413, 0.4949, 0.8881], ["Ga", 0.2889, 0.3271, 0.7767], ["Hf", 0.701, 0.7094, 0.568], ["Hf", 0.5747, 0.3239, 0.7557], ["O", 0.3981, 0.3743, 0.4683], ["Ga", 0.11, 0.1084, 0.9254], ["O", 0.1204, 0.9732, 0.804], ["O", 0.596, 0.2794, 0.8981], ["Hf", 0.4549, 0.1872, 0.613], ["O", 0.7764, 0.5877, 0.7912], ["Hf", 0.2925, 0.7525, 0.8382], ["O", 0.1339, 0.7834, 0.56], ["O", 0.1469, 0.1453, 0.8711], ["O", 0.1539, 0.461, 0.5844], ["Hf", 0.2666, 0.4735, 0.8748], ["Hf", 0.5269, 0.913, 0.5746], ["O", 0.8883, 0.0347, 0.6562], ["O", 0.5007, 0.2503, 0.5535], ["O", 0.5686, 0.1532, 0.7387], ["O", 0.6933, 0.785, 0.7978], ["Hf", 0.8918, 0.8914, 0.9184], ["Hf", 0.4043, 0.0933, 0.7246], ["O", 0.9551, 0.1442, 0.811], ["O", 0.3108, 0.3957, 0.8248], ["O", 0.3998, 0.269, 0.7451], ["O", 0.3362, 0.8369, 0.9809], ["O", 0.2225, 0.811, 0.6525], ["O", 0.079, 0.2424, 0.9546], ["Hf", 0.6173, 0.8812, 0.9297], ["O", 0.5304, 0.7278, 0.5617], ["O", 0.9215, 0.8967, 0.5953], ["O", 0.713, 0.0202, 0.5131], ["O", 0.8647, 0.6392, 0.7075], ["Hf", 0.955, 0.9647, 0.7982], ["O", 0.4691, 0.5633, 0.6305], ["Hf", 0.5758, 0.4312, 0.6484], ["O", 0.955, 0.3618, 0.7969], ["O", 0.999, 0.4767, 0.6693], ["O", 0.5149, 0.5701, 0.4908], ["O", 0.7925, 0.7797, 0.5228], ["O", 0.6803, 0.0152, 0.666], ["O", 0.7805, 0.7144, 0.6241], ["Hf", 0.0655, 0.2647, 0.8315], ["Hf", 0.5196, 0.1385, 0.916], ["O", 0.2624, 0.252, 0.5152], ["O", 0.4716, 0.9658, 0.9358], ["Hf", 0.259, 0.7914, 0.7198], ["O", 0.1919, 0.2124, 0.7963], ["Hf", 0.8848, 0.2171, 0.7562], ["Hf", 0.0659, 0.8172, 0.6185], ["O", 0.2752, 0.9133, 0.8653], ["Hf", 0.1456, 0.5122, 0.6958], ["O", 0.9153, 0.457, 0.592], ["O", 0.2252, 0.0123, 0.9448], ["O", 0.758, 0.4289, 0.856], ["O", 0.3485, 0.7437, 0.9024], ["O", 0.6251, 0.2652, 0.6321], ["O", 0.1131, 0.9957, 0.6235], ["O", 0.569, 0.8165, 0.8746], ["O", 0.9257, 0.8101, 0.7651], ["O", 0.5596, 0.4663, 0.7951], ["O", 0.3837, 0.4599, 0.5549], ["Hf", 0.7994, 0.8915, 0.6453], ["Ga", 0.3972, 0.3306, 0.5226], ["Hf", 0.5946, 0.6319, 0.7981], ["O", 0.9449, 0.5436, 0.9031], ["Hf", 0.1167, 0.605, 0.553], ["O", 0.613, 0.67, 0.737], ["O", 0.5265, 0.9437, 0.7294], ["O", 0.9153, 0.2431, 0.6347], ["O", 0.7229, 0.5525, 0.5491], ["Ga", 0.7778, 0.7167, 0.7508], ["O", 0.5291, 0.8074, 0.6412], ["O", 0.978, 0.7867, 0.9513], ["O", 0.2083, 0.6158, 0.8532], ["O", 0.9795, 0.0284, 0.9243], ["O", 0.9175, 0.3816, 0.9748], ["O", 0.7669, 0.9174, 0.9599], ["O", 0.1775, 0.3614, 0.6565], ["Hf", 0.4052, 0.6255, 0.5306], ["Hf", 0.2734, 0.01, 0.6458], ["O", 0.6322, 0.0219, 0.8036], ["O", 0.6605, 0.0121, 0.8922], ["O", 0.7351, 0.8449, 0.7079], ["O", 0.2219, 0.462, 0.9369], ["O", 0.9625, 0.8241, 0.6696], ["O", 0.2658, 0.7865, 0.7797], ["O", 0.9943, 0.5386, 0.5135], ["O", 0.6272, 0.5921, 0.861], ["Hf", 0.0357, 0.3582, 0.6174], ["O", 0.7964, 0.0998, 0.5847], ["Hf", 0.152, 0.1304, 0.5326], ["O", 0.5483, 0.2645, 0.8167], ["O", 0.841, 0.0387, 0.759], ["O", 0.4457, 0.6826, 0.8282], ["Hf", 0.7864, 0.5895, 0.8915], ["O", 0.2293, 0.603, 0.506], ["O", 0.4199, 0.107, 0.8654], ["O", 0.0167, 0.6547, 0.6091], ["O", 0.0993, 0.1248, 0.4737], ["O", 0.4158, 0.3455, 0.6334], ["O", 0.5629, 0.4209, 0.7066], ["O", 0.4251, 0.2239, 0.9556], ["O", 0.6991, 0.8845, 0.5863], ["O", 0.1039, 0.3831, 0.8762], ["O", 0.9883, 0.0524, 0.5436], ["O", 0.3036, 0.1233, 0.6001], ["Ga", 0.8175, 0.4397, 0.8023], ["Hf", 0.6859, 0.0299, 0.7298], ["Hf", 0.76, 0.1654, 0.6475], ["Hf", 0.8701, 0.5775, 0.6449], ["O", 0.568, 0.0715, 0.5902], ["O", 0.2993, 0.9494, 0.7091], ["Hf", 0.6936, 0.9042, 0.8415], ["O", 0.2474, 0.1423, 0.6924], ["O", 0.9151, 0.9246, 0.4808], ["O", 0.7578, 0.2985, 0.5385], ["Hf", 0.2492, 0.0558, 0.8305], ["Ga", 0.2684, 0.8597, 0.5471], ["O", 0.1194, 0.6747, 0.7196], ["Hf", 0.3127, 0.4684, 0.613], ["Hf", 0.3796, 0.7176, 0.6341], ["O", 0.5023, 0.9638, 0.5184], ["O", 0.7679, 0.1848, 0.7089], ["Hf", 0.8382, 0.4438, 0.5366], ["O", 0.3788, 0.0618, 0.7875], ["O", 0.8694, 0.9243, 0.8492], ["O", 0.7735, 0.7663, 0.8961], ["Hf", 0.9731, 0.0907, 0.6049], ["O", 0.54, 0.7291, 0.9523], ["O", 0.6147, 0.1292, 0.9776], ["O", 0.297, 0.642, 0.5853], ["Ga", 0.1563, 0.2597, 0.7023], ["Hf", 0.5829, 0.3983, 0.8575], ["O", 0.1932, 0.3934, 0.737], ["Ga", 0.3287, 0.8989, 0.9229], ["O", 0.2334, 0.9939, 0.5279], ["Hf", 0.4946, 0.6623, 0.894], ["Ga", 0.9792, 0.745, 0.7174], ["O", 0.3505, 0.7808, 0.5086], ["O", 0.8605, 0.4022, 0.4746]]}, "structure_after_r2scan": {"lattice_angstrom": [[11.771, 0.0, 0.0], [0.0, 11.771, 0.0], [0.0, 0.0, 32.314]], "sites_fractional": [["Al", 0.0139, 0.0209, 0.4544], ["In", 0.2576, 0.2477, 0.4479], ["Al", 0.9825, 0.492, 0.4593], ["In", 0.2513, 0.7334, 0.4558], ["Al", 0.5883, 0.0158, 0.4784], ["In", 0.7475, 0.2676, 0.455], ["Al", 0.4817, 0.4846, 0.4484], ["In", 0.8064, 0.7949, 0.4549], ["As", 0.112, 0.3817, 0.4127], ["As", 0.4024, 0.1145, 0.4135], ["As", 0.1237, 0.8763, 0.4125], ["As", 0.3856, 0.628, 0.4051], ["As", 0.6172, 0.3804, 0.4058], ["As", 0.8844, 0.1363, 0.4109], ["As", 0.6265, 0.8818, 0.4183], ["As", 0.901, 0.6354, 0.4116], ["Al", 0.0012, 0.255, 0.3651], ["In", 0.26, 0.0071, 0.3663], ["Al", 0.0102, 0.757, 0.3643], ["In", 0.247, 0.4993, 0.3637], ["Al", 0.4964, 0.2458, 0.3654], ["In", 0.7517, 0.0046, 0.3662], ["Al", 0.5062, 0.7573, 0.3656], ["In", 0.7575, 0.5092, 0.3653], ["As", 0.1142, 0.125, 0.3187], ["As", 0.3858, 0.375, 0.3187], ["As", 0.1142, 0.625, 0.3187], ["As", 0.3858, 0.875, 0.3187], ["As", 0.6142, 0.125, 0.3187], ["As", 0.8858, 0.375, 0.3187], ["As", 0.6142, 0.625, 0.3187], ["As", 0.8858, 0.875, 0.3187], ["Al", 0.0, 0.0, 0.2732], ["In", 0.25, 0.25, 0.2732], ["Al", 0.0, 0.5, 0.2732], ["In", 0.25, 0.75, 0.2732], ["Al", 0.5, 0.0, 0.2732], ["In", 0.75, 0.25, 0.2732], ["Al", 0.5, 0.5, 0.2732], ["In", 0.75, 0.75, 0.2732], ["As", 0.1142, 0.375, 0.2277], ["As", 0.3858, 0.125, 0.2277], ["As", 0.1142, 0.875, 0.2277], ["As", 0.3858, 0.625, 0.2277], ["As", 0.6142, 0.375, 0.2277], ["As", 0.8858, 0.125, 0.2277], ["As", 0.6142, 0.875, 0.2277], ["As", 0.8858, 0.625, 0.2277], ["Al", 0.0, 0.25, 0.1821], ["In", 0.25, 0.0, 0.1821], ["Al", 0.0, 0.75, 0.1821], ["In", 0.25, 0.5, 0.1821], ["Al", 0.5, 0.25, 0.1821], ["In", 0.75, 0.0, 0.1821], ["Al", 0.5, 0.75, 0.1821], ["In", 0.75, 0.5, 0.1821], ["As", 0.1142, 0.125, 0.1366], ["As", 0.3858, 0.375, 0.1366], ["As", 0.1142, 0.625, 0.1366], ["As", 0.3858, 0.875, 0.1366], ["As", 0.6142, 0.125, 0.1366], ["As", 0.8858, 0.375, 0.1366], ["As", 0.6142, 0.625, 0.1366], ["As", 0.8858, 0.875, 0.1366], ["Al", 0.0021, 0.995, 0.0902], ["In", 0.2509, 0.2488, 0.092], ["Al", 0.9989, 0.5009, 0.0901], ["In", 0.2482, 0.7495, 0.0901], ["Al", 0.4989, 0.9974, 0.0923], ["In", 0.7491, 0.2528, 0.0901], ["Al", 0.5048, 0.494, 0.0892], ["In", 0.7469, 0.7504, 0.0889], ["As", 0.1155, 0.3711, 0.0467], ["As", 0.3823, 0.1168, 0.0481], ["As", 0.0986, 0.8576, 0.043], ["As", 0.3853, 0.6173, 0.0432], ["As", 0.6111, 0.3664, 0.0392], ["As", 0.8952, 0.1308, 0.0438], ["As", 0.5996, 0.8719, 0.0436], ["As", 0.8801, 0.6211, 0.0429], ["Al", 0.9931, 0.2669, 0.9965], ["In", 0.2538, 0.9771, 0.0071], ["Al", 0.0143, 0.7049, 0.9916], ["In", 0.2358, 0.5066, 0.9993], ["Al", 0.5084, 0.2116, 0.9985], ["In", 0.7311, 0.0255, 0.0088], ["Al", 0.458, 0.7637, 0.9967], ["In", 0.7705, 0.4743, 0.9961], ["O", 0.716, 0.5398, 0.9405], ["Hf", 0.6563, 0.167, 0.543], ["O", 0.4372, 0.0773, 0.6608], ["O", 0.7279, 0.495, 0.6408], ["Hf", 0.5596, 0.8001, 0.7012], ["Ga", 0.509, 0.1097, 0.8169], ["O", 0.6016, 0.1677, 0.4813], ["O", 0.0831, 0.2222, 0.5834], ["O", 0.0797, 0.5783, 0.9765], ["O", 0.3591, 0.8801, 0.5959], ["O", 0.3972, 0.7265, 0.7], ["Hf", 0.0449, 0.4426, 0.9332], ["O", 0.2619, 0.5755, 0.6605], ["O", 0.015, 0.2328, 0.7201], ["O", 0.7495, 0.3264, 0.7681], ["Hf", 0.8493, 0.9496, 0.5378], ["O", 0.4438, 0.4928, 0.8877], ["Ga", 0.2905, 0.3255, 0.7769], ["Hf", 0.7035, 0.7106, 0.5661], ["Hf", 0.5753, 0.3222, 0.7551], ["O", 0.3986, 0.3737, 0.4671], ["Ga", 0.111, 0.106, 0.9248], ["O", 0.1212, 0.971, 0.802], ["O", 0.5975, 0.2755, 0.8963], ["Hf", 0.4553, 0.1875, 0.6121], ["O", 0.7761, 0.5841, 0.789], ["Hf", 0.2944, 0.748, 0.838], ["O", 0.1355, 0.786, 0.559], ["O", 0.1474, 0.1414, 0.8701], ["O", 0.1536, 0.4606, 0.5835], ["Hf", 0.2685, 0.4687, 0.8749], ["Hf", 0.5288, 0.9118, 0.5765], ["O", 0.8879, 0.0346, 0.6542], ["O", 0.5012, 0.2523, 0.5527], ["O", 0.5698, 0.1527, 0.7365], ["O", 0.6938, 0.7829, 0.7973], ["Hf", 0.8932, 0.8888, 0.9176], ["Hf", 0.4045, 0.0934, 0.7238], ["O", 0.9572, 0.1406, 0.8099], ["O", 0.3174, 0.3894, 0.8255], ["O", 0.3999, 0.2689, 0.744], ["O", 0.337, 0.8354, 0.9802], ["O", 0.2199, 0.8119, 0.652], ["O", 0.0769, 0.2405, 0.9529], ["Hf", 0.6178, 0.8801, 0.9303], ["O", 0.5327, 0.7266, 0.5612], ["O", 0.9226, 0.8988, 0.5939], ["O", 0.719, 0.0232, 0.5105], ["O", 0.8612, 0.6398, 0.7057], ["Hf", 0.9551, 0.9628, 0.7976], ["O", 0.4659, 0.563, 0.6301], ["Hf", 0.5743, 0.4313, 0.6474], ["O", 0.9551, 0.3582, 0.7966], ["O", 0.0001, 0.4802, 0.6678], ["O", 0.5126, 0.5708, 0.4899], ["O", 0.7941, 0.7835, 0.5213], ["O", 0.6811, 0.0153, 0.6645], ["O", 0.7842, 0.7152, 0.6216], ["Hf", 0.0665, 0.2616, 0.8314], ["Hf", 0.5206, 0.1363, 0.9154], ["O", 0.2631, 0.2546, 0.5149], ["O", 0.4711, 0.9636, 0.9342], ["Hf", 0.2566, 0.7942, 0.7201], ["O", 0.1914, 0.2113, 0.7953], ["Hf", 0.8858, 0.2153, 0.7559], ["Hf", 0.0661, 0.8187, 0.6172], ["O", 0.2765, 0.9104, 0.8643], ["Hf", 0.145, 0.5123, 0.696], ["O", 0.9143, 0.454, 0.5903], ["O", 0.226, 0.0098, 0.9438], ["O", 0.7571, 0.4273, 0.8548], ["O", 0.3496, 0.7403, 0.9018], ["O", 0.6266, 0.2671, 0.6302], ["O", 0.1141, 0.9973, 0.6214], ["O", 0.5714, 0.8136, 0.8749], ["O", 0.9238, 0.8088, 0.7637], ["O", 0.5589, 0.4641, 0.7941], ["O", 0.3835, 0.4614, 0.5545], ["Hf", 0.7995, 0.8907, 0.6445], ["Ga", 0.3979, 0.3331, 0.5218], ["Hf", 0.5947, 0.6294, 0.798], ["O", 0.9453, 0.5402, 0.9019], ["Hf", 0.1192, 0.6064, 0.5527], ["O", 0.6101, 0.6687, 0.7367], ["O", 0.5259, 0.9437, 0.7278], ["O", 0.9154, 0.2439, 0.6341], ["O", 0.7295, 0.5573, 0.544], ["Ga", 0.7763, 0.7149, 0.7505], ["O", 0.5275, 0.8061, 0.6408], ["O", 0.9829, 0.7838, 0.9488], ["O", 0.2117, 0.6094, 0.8514], ["O", 0.9806, 0.0262, 0.9221], ["O", 0.9167, 0.3803, 0.9735], ["O", 0.7694, 0.9165, 0.959], ["O", 0.1773, 0.3619, 0.6566], ["Hf", 0.4069, 0.6271, 0.5304], ["Hf", 0.273, 0.0109, 0.645], ["O", 0.6309, 0.0177, 0.8027], ["O", 0.6609, 0.0092, 0.8916], ["O", 0.733, 0.8442, 0.7068], ["O", 0.2237, 0.4602, 0.9364], ["O", 0.962, 0.8233, 0.6682], ["O", 0.2703, 0.7855, 0.7794], ["O", 0.9968, 0.5397, 0.5125], ["O", 0.6283, 0.5906, 0.8603], ["Hf", 0.0362, 0.359, 0.6171], ["O", 0.7975, 0.1051, 0.5823], ["Hf", 0.1572, 0.1306, 0.5331], ["O", 0.5491, 0.2613, 0.8156], ["O", 0.8419, 0.0363, 0.7579], ["O", 0.4475, 0.6815, 0.8278], ["Hf", 0.7871, 0.587, 0.8911], ["O", 0.2304, 0.6047, 0.505], ["O", 0.4194, 0.1059, 0.8646], ["O", 0.0158, 0.6559, 0.6068], ["O", 0.1053, 0.1268, 0.4732], ["O", 0.4154, 0.3451, 0.6324], ["O", 0.5667, 0.4178, 0.7054], ["O", 0.4267, 0.2224, 0.9544], ["O", 0.7005, 0.8856, 0.5855], ["O", 0.1059, 0.3809, 0.8754], ["O", 0.9922, 0.0542, 0.5422], ["O", 0.3037, 0.1239, 0.5985], ["Ga", 0.8178, 0.4371, 0.8017], ["Hf", 0.6864, 0.0285, 0.729], ["Hf", 0.7602, 0.1658, 0.647], ["Hf", 0.8695, 0.5781, 0.6434], ["O", 0.5681, 0.0727, 0.5889], ["O", 0.2983, 0.9509, 0.7081], ["Hf", 0.694, 0.9014, 0.8415], ["O", 0.2475, 0.1437, 0.6914], ["O", 0.9202, 0.9249, 0.4795], ["O", 0.7545, 0.2995, 0.5291], ["Hf", 0.2498, 0.0522, 0.8298], ["Ga", 0.2707, 0.8613, 0.5462], ["O", 0.1181, 0.6751, 0.7187], ["Hf", 0.3113, 0.468, 0.6128], ["Hf", 0.3758, 0.7169, 0.6342], ["O", 0.5116, 0.9547, 0.5191], ["O", 0.77, 0.183, 0.708], ["Hf", 0.8421, 0.4452, 0.5341], ["O", 0.379, 0.0603, 0.7864], ["O", 0.8697, 0.9214, 0.8481], ["O", 0.7751, 0.764, 0.8951], ["Hf", 0.9734, 0.0932, 0.6037], ["O", 0.5401, 0.728, 0.9523], ["O", 0.6148, 0.1248, 0.9762], ["O", 0.2952, 0.6417, 0.5847], ["Ga", 0.1574, 0.2608, 0.703], ["Hf", 0.5814, 0.3962, 0.8568], ["O", 0.195, 0.3942, 0.7373], ["Ga", 0.3284, 0.8954, 0.9226], ["O", 0.2395, 0.9951, 0.5258], ["Hf", 0.4969, 0.6602, 0.8944], ["Ga", 0.9769, 0.7435, 0.7161], ["O", 0.3522, 0.7817, 0.5077], ["O", 0.8663, 0.4067, 0.472]]}, "definitions": "The barrier for holes is the channel's valence edge less the insulator's, and that for electrons is the insulator's conduction edge less the channel's. By our own rule, the glass's valence edge passes over one filled level for every 20 anions, which in oxides usually puts it 0.2 to 0.7 eV under the highest, and with nitrogen can put it further. Its conduction edge passes over up to as many empty levels that are spread over fewer than ten atoms.", "run_times": ["r²SCAN and HSE06 on the channel's crystal in our DFT code (8 atoms): 322 s on 16 vCPUs (Intel Xeon).", "melt, quench and vibrations of the glass with PET-MAD, 6 runs (116 atoms): 2,748 to 3,529 s each on 4 vCPUs (AMD EPYC).", "r²SCAN relaxation of the glass in our DFT code, 6 runs (116 atoms): 183 to 1,103 s each on 16 vCPUs (AMD EPYC).", "levels of the glass in our DFT code, once with HSE06 and twice with dielectric-dependent PBE0, 6 runs (116 atoms): 951 to 1,694 s each on 16 vCPUs (AMD EPYC).", "melt and quench of the insulator on the channel with PET-MAD, 10 runs (245 atoms): 1,240 to 1,692 s each on 16 vCPUs (AMD EPYC).", "r²SCAN relaxation of the stack in our DFT code, 10 runs (245 atoms): 242 to 1,433 s each on 16 vCPUs (AMD EPYC, Intel Xeon)."]}